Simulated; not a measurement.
{"formula": "Nd2Mo2O7", "space_group": "I4_1/a", "property": "magnetic ground state among collinear orders", "method": {"name": "r²SCAN+U (U = 2.7 eV on Mo)", "program": "our DFT code", "known_error": "On oxides and halides with a U in our tests, it told rightly whether a magnet has a net moment or is an antiferromagnet in 158 of 184, missed measured ordered moments by 0.3 μB on average, and gave an order to 10 of 11 that really have none. Its competing phases and elements may have used one too. Put on one zero, their energies agreed within 0.13 meV per atom in nine of ten, but about one magnetic run in fifty ended in another state."}, "notes": ["The moments are spins alone, and a site's is that within a sphere whose radius is about 0.4 of its atom's shortest bond. That holds only a third to three quarters of a 4d or 5d ion's spin.", "Nd is calculated as trivalent, with its 4f electrons held in the core, so their moment and levels are left out. Its PAW file is pslibrary's, regenerated with an added f projector that was set by agreement with VASP.", "The gap in r²SCAN+U may be too narrow, but a U on Mo or W can also open a gap in a crystal that is really a metal.", "With a U, an order of the d orbitals can distort a crystal far more than it really does."], "caution": "Some of these results are doubtful; see the notes after them.", "values": {"magnetic_order_without_4f_moments": "ferromagnetic", "kind_of_order_is_decided_in_this_method": true, "net_moment_without_4f_moments_μB_per_formula_unit": 4.0, "magnetisation_without_4f_moments_T": 0.32, "site_moments_without_4f_moments_μB": {"Mo": 1.17}, "list_of_orders": [{"order": "parallel spins", "energy_meV_per_magnetic_atom": 0}, {"order": "spins opposed in 1/4 of the Mo–Mo pairs at 3.72 Å and half at 6.44 Å", "energy_meV_per_magnetic_atom": 16.3}, {"order": "spins opposed in 1/3 of the Mo–Mo pairs at 3.72 Å and 2/3 at 6.44 Å", "energy_meV_per_magnetic_atom": 21}, {"order": "spins opposed in 2/3 of the Mo–Mo pairs at 3.72 Å and 1/3 at 6.44 Å", "energy_meV_per_magnetic_atom": 42}]}, "structure": {"origin_choice": 2, "cell": {"a": 7.445, "c": 10.508}, "sites": [["Nd", "8c", 0, 0, 0], ["Mo", "8d", 0, 0, 0.5], ["O", "4a", 0, 0.25, 0.125], ["O", "8e", 0, 0.25, 0.4189], ["O", "16f", 0.2063, 0.0412, 0.6318]], "relaxed_in": "r²SCAN+U (U = 2.7 eV on Mo)", "starting_structure": "a calculated one from the Materials Project"}, "measured": ["The measured magnetic order is ferrimagnetic, non-collinear, with the net Nd moment opposite to Mo's, at 1.6 K, by neutron diffraction, on a single crystal (Yasui et al., arXiv:cond-mat/0211369, 2002). The calculation holds the 4f electrons of Nd in the core, and so leaves out their moments. Where those moments order, they can change the other spins' order too, so the calculated order may be one that the real crystal has only when it is warmer.", "The measured ordered moment of its Mo atoms is about 1.3 μB, at 1.6 K, by neutron diffraction, on a single crystal (Yasui et al., arXiv:cond-mat/0211369, 2002).", "A real order can be non-collinear, or repeat over a longer distance than any of the few arrangements that are calculated.", "An ordered moment that is measured by neutrons includes the orbital part, and in an antiferromagnet is lowered by zero-point fluctuations of the spins, while a calculated one is the spin within a sphere."], "ground_state": {"method": "r²SCAN+U", "program": "our DFT code", "energy_above_hull_meV_per_atom": 0}, "notes_on_the_results": {"notes": ["By their coarse meshes of k-points, the list's energies can be several meV off.", "The crystal's relaxation began in space group Fd-3m with 22 atoms in the primitive cell, and didn't keep that symmetry.", "This is the lowest state found from nine collinear starts. The list's distances and energies, per Mo, are from rougher runs with fewer k-points, on the structure relaxed from parallel spins. With the two compared states relaxed and with the full k-points, the best other state lies 15.4 meV per Mo higher. The gap depends on the magnetic order: on the k-points of the final runs in r²SCAN+U, an order with opposed spins at +15.4 meV per Mo has a gap about 0.3 eV wider than the given order's. The list leaves out further states, from +42 up.", "The electrons with a U may settle in several states, and this is the lowest that a search found in this cell. The orbitals with a U have less symmetry than the starting structure, and the atoms were free to follow. A run that starts from free atoms' orbitals, with high parallel spins, ends instead in a metal. That lies 12 meV per atom above the lowest state that a search of the orbitals finds, with both on a starting guess that a learned potential had relaxed and DFT hadn't."]}}